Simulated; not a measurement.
{"formula": "K4MgNp3O12", "space_group": "Im-3m", "property": "band gap", "method": {"name": "HSE06, without phonons or spin–orbit coupling", "program": "dft", "known_error": "We have no test on such magnets, and in our tests on four magnetic dioxides of actinides HSE06 missed the measured gap by 0.3 eV on average."}, "notes": ["Spin–orbit coupling, which is left out, splits a partly filled f shell, and may change this gap markedly.", "The remaining notes are on the crystal's structure and ground state.", "A partly filled 5f shell has several states in r²SCAN, and a calculation can end in one that is up to 0.1 eV per atom above the lowest, with another gap and another ranking of the magnetic orders.", "The ground state's moments on neptunium are the spins alone, without the orbital moments that spin–orbit coupling brings. The real moments on neptunium, and their order, may be quite different, or they may vanish.", "r²SCAN puts the filled 5f levels of neptunium too high and the empty ones too low, so the real gap may be much wider than r²SCAN's, as it was by 1.5 to 2 eV in our tests of three dioxides.", "r²SCAN can choose the wrong magnetic order, or give one to a crystal that really has none."], "caution": "The crystal's structure or ground state is in some doubt; see the notes after the results.", "values": {"band_gap_eV": 3.67, "gap_type": null, "least_direct_gap_eV": null, "band_gap_with_spin_orbit_eV": null}, "structure": {"cell": {"a": 8.399}, "sites": [["K", "8c", 0.25, 0.25, 0.25], ["Mg", "2a", 0, 0, 0], ["Np", "6b", 0, 0.5, 0.5], ["O", "12d", 0.25, 0, 0.5], ["O", "12e", 0.2663, 0, 0]], "relaxed_in": "r²SCAN", "starting_structure": "a calculated one from the Alexandria database"}, "ground_state": {"method": "r²SCAN", "program": "dft", "energy_above_hull_meV_per_atom": 12, "band_gap_eV": 1.72, "band_gap_with_spin_orbit_eV": 1.21, "magnetic_order": "antiferromagnetic"}, "notes_on_the_results": {"notes": ["Whether the gap is direct is left open, since the calculated cell, of 40 atoms, is nearly 8 copies of a smaller one, whose bands it folds together.", "HSE06 with spin–orbit coupling isn't set up here for magnets. The change that the coupling makes in r²SCAN would leave a gap of 3.16 eV, but what it does to this partly filled shell there needn't hold in HSE06.", "The remaining notes are on the crystal's structure and ground state.", "The ground state's band edges weren't searched for again with spin–orbit coupling, so its gap with that may be too wide."]}, "run_times": {"this_property": ["HSE06 single point with band energies, 2 runs (40 atoms, 3×3×3 k-mesh, bands at 3 k-points, spin-polarised): 5.2 to 5.3 min each on 32 vCPUs (Intel Xeon).", "PBEsol+U single point, 2 runs (40 atoms, 4 k-points, spin-polarised): 14 to 26 s each on 4 vCPUs (Intel Xeon).", "PBEsol+U search for the lowest filling of the orbitals (40 atoms, 4 k-points, spin-polarised, light settings): 23 s on 4 vCPUs (Intel Xeon).", "Together these used 5.7 vCPU-hours."]}}